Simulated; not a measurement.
{"formula": "NbFe6Al5", "space_group": "Immm", "property": "plasma frequency and Fermi velocity", "method": {"name": "r²SCAN", "program": "The DFT code and BoltzTraP2 26.3.1", "known_error": "In our tests on 28 metals, its plasma frequencies missed the measured ones by 13% in the median and were mostly too high, most of all in the magnets Fe and FeSn, at 1.7 and 2.6 times the measured."}, "notes": ["BoltzTraP2 interpolated the bands from 322 irreducible k-points. The sums over the Fermi surface are at 300 K, without spin–orbit coupling. The plasma frequency is Drude's, unscreened. All electrons are taken to have one mean free path λ, which isn't calculated. Correlations that make electrons heavier are left out.", "These are the figures of the magnetic order that is given, and can change much with that order.", "The remaining notes are on the crystal's structure and ground state.", "r²SCAN puts the magnetic metals Cr, Fe and Co too low in energy beside many of their compounds, so one that has been made can seem unstable, most of all where that element is among its competing phases.", "r²SCAN can give a metal moments that are too large, or that the real one lacks, and can choose the wrong order."], "structure": {"cell": {"a": 4.233, "b": 5.739, "c": 12.652}, "sites": [["Nb", "2a", 0, 0, 0], ["Fe", "4h", 0, 0.2344, 0.5], ["Fe", "8l", 0, 0.2634, 0.1677], ["Al", "2d", 0.5, 0, 0.5], ["Al", "4i", 0, 0, 0.3287], ["Al", "4j", 0.5, 0, 0.162]], "relaxed_in": "r²SCAN", "starting_structure": "a calculated one from the Alexandria database"}, "values": {"plasma_frequency_eV": 2.39, "rms_fermi_velocity_1e5_m_per_s": 2.34, "resistivity_times_mean_free_path_1e-16_ohm_m2": 21.1, "lowest_plasma_frequency_eV": 1.23, "highest_plasma_frequency_eV": 3.28, "resistivity_times_mean_free_path_along_best_axis_1e-16_ohm_m2": 11.3, "resistivity_times_mean_free_path_along_worst_axis_1e-16_ohm_m2": 73.8}, "ground_state": {"method": "r²SCAN", "program": "dft", "energy_above_hull_meV_per_atom": 116, "magnetic_order": "antiferromagnetic"}, "notes_on_the_results": {"notes": ["The plasma frequency is 3.28 eV along b, 2.21 along a and 1.23 along c, with a root mean square of 2.39. On their own k-mesh, these sums have 0.51 states per eV and atom at the Fermi level.", "The resistivity times λ is 11.3 × 10⁻¹⁶ Ω m² along b, 24.8 along a and 73.8 along c, with a harmonic mean of 21.1."]}, "run_times": {"this_property": ["r²SCAN single point with band energies, 5 runs (24 atoms, 288 k-points, spin-polarised): from 35 s (bands at 56 k-points) to 1.8 min (bands at 320 k-points) on 16 vCPUs (AMD EPYC), summing to 5.8 min.", "BoltzTraP2, band interpolation and Boltzmann transport, 3 runs (24 atoms, 26 bands): from 4 s (56 irreducible k-points) to 6 s (322 irreducible k-points) on 4 vCPUs (AMD EPYC), summing to 16 s.", "Together these used 94 vCPU-minutes."]}}